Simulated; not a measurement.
{"formula": "CaV2O6", "space_group": "C2/m", "property": "a calculation that gave no result", "of": "the paramagnet's gap, local moments and mass enhancement, from its d electrons' repulsion", "method": {"name": "DFT+DMFT, starting from the crystal as relaxed in r²SCAN", "program": "Quantum ESPRESSO 7.5", "settings": {"double_counting": "following", "bands": "pbesol", "kelvin": 600, "anion_u": true}, "in_general": "Dynamical mean-field theory solves open d shells' density–density repulsion by quantum Monte Carlo, without magnetic order, spin–orbit coupling or correlations between atoms. It starts from DFT, with a fixed U lowering anions' p levels. U is from linear response (±0.5 eV), and J 70% of the atom's. Gaps are mostly within 1 eV of measurement (Fe₂O₃'s is nearly doubled), γ within about threefold. Some Mott insulators stay metallic. This calculation starts from PBEsol's bands. In our tests its gaps on r²SCAN's and PBEsol's bands differed by up to about 0.8 eV, either way. On r²SCAN's its γ was lower in 9 of 10 metals, typically by 15%, and so further below measurement in 8. On r²SCAN's bands over a third of the high-spin oxides of Mn, Fe and Co didn't settle, and so got no values. On PBEsol's, the fluoride MnF₂'s gap is 2 to 4 eV too narrow. Quantum ESPRESSO gives the bands and U. TRIQS gives the orbitals and lattice sums, and w2dynamics the Monte Carlo, which TRIQS repeats. Our own scripts run the loop, fit the self-energy, and derive gaps, masses and γ."}, "notes": ["Its times may leave out other runs that it had begun."], "structure": {"cell": {"a": 10.114, "b": 3.636, "c": 7.131, "beta": 103.5}, "sites": [["Ca", "2a", 0, 0, 0], ["V", "4i", 0.2362, 0, 0.6712], ["O", "4i", 0.0902, 0, 0.7284], ["O", "4i", 0.246, 0, 0.3964], ["O", "4i", 0.3601, 0, 0.874]], "relaxed_in": "r²SCAN", "starting_structure": "a calculated one from the Materials Project"}, "notes_on_the_results": {"notes": ["In PBEsol without spin, the d shell of V has under 0.25 states in the nearest 1.5 eV of the filled bands or of the empty ones. That is this method's cut-off, so it finds no open shell to correlate."]}, "run_times": {"this_calculation": ["Quantum ESPRESSO, PBEsol ground state with its orbital projections (9 atoms): 14 s on 16 vCPUs (AMD EPYC)."]}}